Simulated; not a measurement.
{"fragment": "SiN(C(CH3)(NCH(CH3)2))(CH(CH3)2)", "formula": "SiC8H17N2", "face": "Cu(111)", "about": "Part of a network of reactions for the thermal atomic layer deposition of Cu on itself. The slab was cut from the crystal at rev-vdW-DF2's lattice (a = 3.608 Å), and is 6.2 Å thick, with its lowest 50% of atoms held. In rev-vdW-DF2's tests of this slab with Cl, CO and an adatom, a finer k-mesh than the energies' moved an energy of adsorption by up to 0.02 eV (1.4%), a wider cell (where the site was the same) by 0.03 eV (2.2%), and more held layers by 0.04 eV (3.0%), where the percentages are of those energies' mean size.", "method": "Plane-wave PAW DFT. rev-vdW-DF2 made the structures and vibrations, from starts that learned potentials proposed, and r²SCAN+rVV10, optB88-vdW and RPBE are single points on those structures. optB88-vdW is close kin to rev-vdW-DF2, so their agreement shows little, and RPBE has no dispersion, so it binds large fragments too weakly. A star marks what is adsorbed. Each fragment is alone in its cell on a clean face, where a film that grows is crowded and rough. Energies are electronic, with no zero-point energy unless they say so. The slab is Cu100, with its lowest 50 atoms held, in a cell of 1.41 nm² by 25 Å, with a dipole correction. Its k-mesh is 2×2 shifted for structures and 3×3 shifted for energies, which are extrapolated from a Gaussian smearing of 0.2 eV. Each energy had a search for lower electronic states. rev-vdW-DF2's also tested for a magnet, and the other methods have spin only where it found one. Free molecules and solids were relaxed in rev-vdW-DF2 too, in cells and meshes of their own, and each method has one cutoff for them and the slab. Atoms count as bonded within 1.22 times the sum of their covalent radii plus 0.1 Å, and hollows of different stacking aren't told apart. Wavenumbers are with the slab held still, so by the reduced mass the stretch of a bond to one of its atoms is too low, by up to about half where that atom is much the lighter.", "search": "The learned potential PET-MAD relaxed 112 starts, which were made by docking it at random sites. It then tried 96 changes to the lowest. Another learned potential relaxed 144 more starts. DFT relaxed 4 of the proposed structures.", "known_errors": ["Against 9 binding energies of H, O and small molecules on Ru, Rh and Ir, derived from measurements, the mean absolute error was 0.33 eV (29% of the mean size) in rev-vdW-DF2, 0.49 (43%) in r²SCAN+rVV10, 0.33 (29%) in optB88-vdW and 0.29 (25%) in RPBE. In rev-vdW-DF2, all of them were too strong. RPBE's error is mostly that of NH₃ and two alkanes, which it binds too weakly or not at all. In rev-vdW-DF2, 7 differences between them of over 0.2 eV (0.61 on average) were 25% off, and 100% had the right sign. So rev-vdW-DF2 missed our pass mark (0.2 eV and 25%, with differences under 50% off and 85% right in sign). Trends between faces are barely tested. No measured case had a halogen, a precursor or a large ligand, or was on Mo or a compound.", "A random 75 early fragments were searched again, about three times as hard and from another seed. In rev-vdW-DF2 that found a state over 0.1 eV lower (3% of a mean formation energy) in 6 of them, by at most 0.8 eV. The larger ones among them had had about 50 to 65 starts on PET-MAD, where later ones have 112."], "first_starts_that_became_something_else_on_PET-MAD": {"[CH3][CH]([CH3])[N]1[Si]2[N]([CH]([CH3])[CH3])[C]12[CH3]*": 35, "cyclo[C(CH3)(NCH(CH3)2)N(CH(CH3)2)Si]*": 4}, "formation_energy_eV": {"reaction": "8 CH4(g) + 2 NH3(g) + SiH4(g) → SiN(C(CH3)(NCH(CH3)2))(CH(CH3)2)* + 12.5 H2(g)", "rev-vdW-DF2": 5.65, "r²SCAN+rVV10": 6.25, "optB88-vdW": 5.52, "RPBE": 8.96, "range": "3.44 eV, 52% of their mean size (0.73 eV without RPBE)", "signs": "agree"}, "in_rev-vdW-DF2": {"bonded": "N to 1 Cu; Si to 4 Cu", "bonds_to_the_slab_Å": {"N6–Cu(s)": [2.1], "Si18–Cu(s)": [2.21, 2.21, 2.37, 2.48]}, "own_bonds_Å": {"C1–C5": 1.51, "C5–N6": 1.31, "N6–C7": 1.48, "C7–C9": 1.53, "C7–C13": 1.53, "C5–N17": 1.38, "N17–Si18": 1.77, "N17–C19": 1.49, "C19–C21": 1.53, "C19–C25": 1.53}, "bader_charge_e": 0.3, "bader_charges_e": {"C1": 0.02, "C5": 1.01, "N6": -1.11, "C7": 0.32, "C9": 0.02, "C13": 0.01, "N17": -1.43, "Si18": 1.01, "C19": 0.34, "C21": 0.02, "C25": 0.01}, "work_function_eV": {"clean": 5.04, "with_it": 3.66}, "d_band_centre_of_the_bonded_atoms_when_clean_eV": -2.45, "largest_move_of_a_slab_atom_Å": 0.58, "wavenumbers_cm-1": "8 30 50 61 72 97 123 127 148 165 184 196 202 227 235 256 263 290 307 315 376 405 416 455 470 488 573 576 698 764 859 863 898 902 912 929 930 993 1008 1031 1105 1115 1119 1137 1162 1162 1281 1294 1299 1315 1339 1348 1352 1356 1368 1372 1418 1425 1427 1429 1431 1442 1445 1448 1452 1457 1535 2704 2928 2931 2932 2940 2956 2983 2995 2998 3001 3006 3009 3009 3013 3014 3016 3138", "poses_and_their_eV_above_it_on_the_structures_mesh": [["N to 1 Cu; Si to 4 Cu", 0.0], ["N to 1 Cu; Si to 4 Cu", 0.02], ["N to 1 Cu; Si to 4 Cu", 0.14]], "structure_Å": "C1 0.00 0.00 5.03; H2 0.86 -0.42 5.57; H3 -0.21 0.99 5.46; H4 -0.86 -0.63 5.22; C5 0.30 0.11 3.56; N6 -0.40 -0.48 2.62; C7 -1.48 -1.45 2.93; H8 -1.79 -1.81 1.92; C9 -1.00 -2.71 3.65; H10 -0.78 -2.57 4.71; H11 -0.10 -3.10 3.15; H12 -1.78 -3.48 3.56; C13 -2.75 -0.81 3.49; H14 -3.02 0.08 2.90; H15 -2.68 -0.52 4.55; H16 -3.58 -1.54 3.40; N17 1.39 0.88 3.21; Si18 1.84 0.96 1.50; C19 2.04 1.80 4.19; H20 1.91 1.36 5.19; C21 1.38 3.17 4.15; H22 0.29 3.10 4.33; H23 1.81 3.83 4.92; H24 1.53 3.65 3.17; C25 3.55 1.89 3.94; H26 3.78 2.38 2.99; H27 4.02 0.89 3.93; H28 4.01 2.48 4.75; Cu(s) -0.13 -0.20 0.55; Cu(s) 2.37 -0.48 -0.08; Cu(s) 0.88 2.12 -0.11; Cu(s) 3.51 1.91 0.10"}, "run_times": ["a search for a fragment's poses with the learned potential PET-MAD (128 atoms): 1,133 s on 16 vCPUs (AMD EPYC).", "relaxations with a learned potential, and not DFT (128 atoms): 51 s on one shared H100.", "rev-vdW-DF2 relaxation of a slab, 5 runs (100 to 128 atoms): 52 to 1,080 s each on 16 vCPUs (AMD EPYC, Intel Xeon).", "rev-vdW-DF2 single point on a slab, with a search for lower electronic states, 3 runs (100 to 128 atoms): 39 to 1,450 s each on 16 vCPUs (AMD EPYC, Intel Xeon).", "r²SCAN+rVV10 single point on a slab, with a search for lower electronic states, 2 runs (100 to 128 atoms): 262 to 264 s each on 16 vCPUs (AMD EPYC).", "optB88-vdW single point on a slab, with a search for lower electronic states, 2 runs (100 to 128 atoms): 185 to 194 s each on 16 vCPUs (AMD EPYC, Intel Xeon).", "RPBE single point on a slab, with a search for lower electronic states, 2 runs (100 to 128 atoms): 118 to 126 s each on 16 vCPUs (Intel Xeon).", "rev-vdW-DF2 force constants of an adsorbate by finite differences in the DFT code, 5 runs (128 atoms): 1,150 to 3,789 s each on 16 vCPUs (AMD EPYC, Intel Xeon)."]}